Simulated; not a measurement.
{"formula": "NaLiUI6", "space_group": "P-31c", "property": "Bader charges", "method": {"name": "r²SCAN+U (U = 1 eV on uranium), with Bader's analysis of the density", "program": "our DFT code", "known_error": "In our tests on over 100 crystals, our DFT code's and VASP's mean charges of an element differed by 0.01 e in the median, and by about 0.3 e at most, in perchlorates, where our DFT code's match a calculation with all the electrons."}, "notes": ["A Bader charge is not an oxidation state: in a salt it's usually smaller, and in an alloy it also counts how the atoms share the space.", "Our own script averages the atoms' charges, and gives any maximum of the density on a bond between two like atoms of a non-metal or metalloid to those atoms.", "The values leave out spin–orbit coupling.", "The remaining notes are on the crystal's structure and ground state.", "The ground state's moments on uranium are the spins alone, without the orbital moments that spin–orbit coupling brings. The real moments on uranium, and their order, may be quite different, or they may vanish.", "In our tests on UO₂, CeO₂ and CeF₃, the gap in r²SCAN+U was about 1 to 3 eV too narrow (against the measured gaps in Chen and Kaltsoyannis, J. Phys. Chem. C 126, 11426, 2022; Lukens et al., Chemical Science, 2023; and Itoh et al., Journal of Luminescence, 2009).", "With spin–orbit coupling a gap in r²SCAN+U is usually too narrow, so it needn't be nearer the real one than the gap without.", "r²SCAN+U can choose the wrong magnetic order, or give one to a crystal that really has none."], "caution": "The crystal's structure or ground state is in some doubt; see the notes after the results.", "values": {"mean_charges_e": {"Na": 0.88, "Li": 0.91, "U": 2.05, "I": -0.64}, "mean_basin_volumes_Å3": {"Na": 10.8, "Li": 4.3, "U": 22.0, "I": 53.2}}, "structure": {"cell": {"a": 7.597, "c": 14.406}, "sites": [["Na", "2b", 0, 0, 0], ["Li", "2c", "1/3", "2/3", 0.25], ["U", "2d", "2/3", "1/3", 0.25], ["I", "12i", 0.0001, 0.3503, 0.6286]], "relaxed_in": "r²SCAN+U (U = 1 eV on uranium)", "starting_structure": "a calculated one from the Alexandria database"}, "ground_state": {"method": "r²SCAN+U", "program": "our DFT code", "energy_above_hull_meV_per_atom": 19, "magnetic_order": "antiferromagnetic", "kind_of_order_is_decided_in_this_method": false}, "notes_on_the_results": {"notes": ["The remaining notes are on the crystal's structure and ground state.", "The magnetic order is undecided, since the lowest states are too close to rank with confidence. The spins lie 7.6 Å or more apart and hardly couple, so they would be paramagnetic at all but the lowest temperatures.", "The gap depends on the order: in r²SCAN+U and on the same k-points, another state, with a net moment of 2.0 μB per formula unit, has a gap that is 0.07 eV narrower.", "The ground state's band edges weren't searched for again with spin–orbit coupling, so its gap with that may be too wide."]}, "run_times": {"this_property": ["Our DFT code, r²SCAN+U single point with Bader charges (36 atoms, 54 k-points, spin-polarised): 4.1 min on 16 vCPUs (Intel Xeon)."]}}